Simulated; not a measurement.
{"formula": "YMg5Ag6", "space_group": "P2/m", "property": "electric field gradients and quadrupole couplings", "method": {"name": "r²SCAN", "program": "dft", "known_error": "In our tests on 74 crystals, 83 quadrupole couplings of various elements lay typically 10% from the measured ones, and within 25% four times in five, though small ones can be far off."}, "notes": ["The gradients are for atoms at rest. Vzz is the tensor's principal value of largest size. A coupling is the size of eQVzz/h, for the isotope's tabulated quadrupole moment Q (Stone, IAEA, INDC(NDS)-0833, 2021). A site's number counts its element's sites in the structure's order."], "caution": "Some of these results are doubtful; see the notes after them.", "values": {"sites": {"Y": {"Vzz_1e21_V_per_m2": 2.63, "asymmetry": 0.57}, "Mg1": {"Vzz_1e21_V_per_m2": -0.56, "asymmetry": 0.71, "Vzz_axis": "along b", "isotope": "25Mg", "quadrupole_coupling_size_MHz": 2.68, "highest_NQR_line_MHz": 0.745}, "Mg2": {"Vzz_1e21_V_per_m2": -0.28, "asymmetry": 0.64, "Vzz_axis": "at 39° to its shortest bond (to Ag)", "isotope": "25Mg", "quadrupole_coupling_size_MHz": 1.35, "highest_NQR_line_MHz": 0.378}, "Mg3": {"Vzz_1e21_V_per_m2": 0.32, "asymmetry": 0.97, "Vzz_axis": "along b", "isotope": "25Mg", "quadrupole_coupling_size_MHz": 1.56, "highest_NQR_line_MHz": 0.415}, "Ag1": {"Vzz_1e21_V_per_m2": 1.62, "asymmetry": 0.02}, "Ag2": {"Vzz_1e21_V_per_m2": 1.61, "asymmetry": 0.22}}}, "structure": {"cell": {"a": 4.786, "b": 6.763, "c": 7.506, "beta": 108.37}, "sites": [["Y", "1a", 0, 0, 0], ["Mg", "1b", 0, 0.5, 0], ["Mg", "2m", 0.3289, 0, 0.6595], ["Mg", "2n", 0.3375, 0.5, 0.6782], ["Ag", "2j", 0.5, 0.2621, 0], ["Ag", "4o", 0.1749, 0.2649, 0.3451]], "relaxed_in": "r²SCAN", "starting_structure": "a calculated one from the Alexandria database"}, "ground_state": {"method": "r²SCAN", "program": "dft", "energy_above_hull_meV_per_atom": 29, "magnetic_order": "none"}, "notes_on_the_results": {"notes": ["At Mg1, a coarser mesh of k-points changes the gradient by 10%.", "At Mg2, a coarser mesh of k-points changes the gradient by 6%.", "At Mg3, a coarser mesh of k-points changes the gradient by 5%.", "At Y, Ag1 and Ag2, a coarser mesh of k-points may change the gradient by up to a quarter, or by 0.04 × 10²¹ V/m² where it is small.", "Where the asymmetry is near 1, Vzz's sign and axis say little.", "The remaining notes are on the crystal's structure and ground state.", "The crystal's structure is within 0.1 Å of space group Cmmm."]}, "run_times": {"this_property": ["r²SCAN single point with electric field gradients, 2 runs (12 atoms): 14 s (400 k-points) and 27 s (840 k-points) on 16 vCPUs (AMD EPYC)."]}}